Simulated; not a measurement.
{"title": "H₂O breaking the Si–O back bond of (*O)₂Si(OH)₂, with a neighbouring group of the surface as the proton's relay, on amorphous Si₂N₂O with 1.7 NH₂, 3.4 OH and 3.4 NH per nm² (after 1 H₂O), at site 2", "sort": "cleavage of a back bond", "process": "chemical etching, by neutral molecules or atoms in a vacuum, with no ions, light or solvent", "equation": "(*O)₂Si(OH)₂ + H₂O(g) → (*O)Si(OH)₃ + *OH", "notation": "A star marks an atom that is bound to the rest of the solid, a dot a dangling bond, and (g) one molecule or atom in the gas.", "surface": "amorphous Si₂N₂O with 1.7 NH₂, 3.4 OH and 3.4 NH per nm². On the reacting Si atom, OH took the place of NH₂. The surface had already been through (*N)(*O)₂Si(OH) + H₂O(g) → (*O)₂Si(OH)₂ + *NH. Each earlier step gave the lowest such product that a search found, whatever its barrier. The values are those of this slab's site 2 alone, and a glass's other sites can differ widely, even with the same formula.", "molecules": ["H₂O, water"], "series": [{"series": "A molecule breaks one of a surface atom's bonds (the etchant: H₂O; the surface: amorphous Si₂N₂O with 1.7 NH₂, 3.4 OH and 3.4 NH per nm²; the site: 2; the bond: to *O (a back bond); the atom's end groups: (OH)₂; the atom's bonds to the solid: 2; the earlier steps: 1 × H₂O)", "what_changes": "the proton's relay", "here": "a group of the surface"}, {"series": "A molecule breaks one of a surface atom's bonds (the etchant: H₂O; the proton's relay: a group of the surface; the atom's end groups: (OH)₂; the atom's bonds to the solid: 2; the earlier steps: 1 × H₂O; the kind of bond: one to the solid)", "what_changes": "the surface and its site, and where an atom has unlike bonds the one that breaks", "here": "amorphous Si₂N₂O with 1.7 NH₂, 3.4 OH and 3.4 NH per nm²; site 2; (*O)₂Si(OH)₂; bond to *O (a back bond)"}, {"series": "A molecule breaks one of a surface atom's bonds (the etchant: H₂O; the proton's relay: a group of the surface; the surface: amorphous Si₂N₂O with 1.7 NH₂, 3.4 OH and 3.4 NH per nm²; the site: 2; the atom's end groups at first: (OH); the kind of bond: one to the solid; the earlier steps' gas: H₂O)", "what_changes": "the number of earlier steps on that atom, and where an atom has unlike bonds the one that breaks", "here": "1, (*O)₂Si(OH)₂, bond to *O (a back bond)"}], "method": {"slab": "The slab was cut from a glass that learned NEP potentials quenched from the melt, and that r²SCAN+rVV10 relaxed to zero stress. Its lower part is held, and the cut bonds there are capped with H. The learned PET-MAD-S 1.6 annealed both the glass and the slab's top, and r²SCAN+rVV10 then chose among several forms. For this record DFT relaxed all but the 43 held atoms of the slab's 117 (Si₃₅N₃₇H₂₅O₂₀), in a periodic cell of 10.92 by 10.79 Å at 90° (1.18 nm²) that is 27.5 Å high. The cell's sides and the held atoms' places were set beforehand, with our DFT code, another plane-wave PAW code.", "dft": "Plane-wave PAW DFT in VASP 6.6.1, with a cutoff of 500 eV, the Γ point alone, Gaussian smearing of 0.01 eV and a dipole correction. Each gas is one molecule in a box, at the same cutoff. The PAW datasets are VASP's H_GW, N_GW_new, O_GW_new and Si, whose projectors are applied in real space on slabs. Structures were converged on r²SCAN+rVV10's own forces, to 0.03 eV/Å unless a doubt says otherwise, by our optimiser, in which a learned potential only chooses the next point. Each energy is then a single point from a fresh start, with its total moment held at a whole number. Where a closed shell on a slab had orbitals that polarise easily, or a narrow gap, a start with opposed moments was tried too, and a triplet if that won, if the gap was narrow or, in r²SCAN+rVV10, if one atom had filled and empty levels close together. A molecule with a small gap was tried at other total moments. Other methods began from r²SCAN+rVV10's moments, and on a slab kept an open shell's total. The lowest state is given, and that search can miss a lower one. The values in HSE06-D3(BJ), rev-vdW-DF2 and RPBE are such single points on r²SCAN+rVV10's structures, and not those methods' own minima or saddles. RPBE has no dispersion term, so can put a state that dispersion binds, as it does a large adsorbed molecule, far too high. The values on a finer k-mesh are single points on the same structures. Short launches in RPBE start each run, seed its spins, and print the charges of r²SCAN+rVV10's orbitals, which they then hold still. Their energies and forces, of which VASP can warn, aren't used. HSE06's exact exchange is on VASP's coarser grid (PRECFOCK = Fast), which by an estimate puts about 1% of such cases off by 0.02 to 0.05 eV, or over 10% of a small value.", "search": "Paths were searched with the potential PET-MAD (PET-MAD-S 1.6, learned from r²SCAN without spin), with D3(BJ) added. From 4 choices of reacting atoms it relaxed 175 poses with the bonds half made, tried to climb from 28 of them to saddles, and drove the bonds from 16 other starts, and found 11 paths, repeats included. 6 of the lowest paths were then tried in DFT. The record gives one that runs downhill from the gas if there is one, and otherwise the lowest, preferring those without side reactions. Each saddle has a negative curvature in DFT, and was followed down on both sides. A lower path, or another reaction altogether, may exist. Any barrier between the gas and the path's start wasn't searched for in DFT. Beside those counts, a second search from 37 new starts, with another learned potential, offered DFT two further paths. The path that is given came from it. The lowest product was also sought by a second search, from new starts. Paths were only sought at the bonds that have a relay nearby, but products at any of the site's like bonds.", "zero_point_terms": "They are harmonic, from the vibrations of 14 atoms at and around the reacting bonds, with all the others held. DFT's are from central differences of 0.03 Å, which soften the turning of an X–H, so that a free H₂'s or HF's reads up to about 200i cm⁻¹. "}, "known_errors": ["Where 17 saddles from the same search were set against experiments, mostly for small molecules on silicon and metals, r²SCAN+rVV10's energy from the gas was off by 0.38 eV on average (70% of their mean size), and too low in 16. Against seven measured activation energies of eliminations from silanes, halodisilanes and germanes in the gas, r²SCAN+rVV10 with zero-point terms was off by 0.18 eV on average (8%), and missed our mark on the changes between like reactions (0.28 eV off, or about 100% of their mean size). On those molecules ωB97M-V (7%) and CCSD(T) (5%) met our marks. The highest step of one atom's removal didn't predict the measured activation energies of eight whole etches of Si and SiO₂, and missed our mark. Three of those, all by halogens or their atoms, had a stage for which no path to a stable product was found, and the other five were off by 0.8 eV on average (about 80%). These checks, and any counts of repeated searches, are from calculations in our DFT code, another code. The quickest 26 of 28 steps that were searched afresh in both codes had the same sort of outcome, though in one a search found only a part of the path. Their r²SCAN+rVV10 barriers and other energies differed by a mean 0.018 eV (under 2%), and by at most 0.05 eV but for two reaction energies (0.13 and 0.28 eV), whose searches probably found different products. The other 2 weren't compared.", "In a random 44 steps with a whole barrier, a harder search from another seed moved that by a mean 0.04 eV (3%), and lowered no highest saddle by over 0.05 eV, but in two it found only a barrier 0.3 or 0.5 eV (5 or 48%) higher. Of eight with a partial or stray path, it lowered one by 1.05 eV (75% of those barriers' mean). Of 11 with no barrier, it gave a saddle in one. ", "Energies are electronic ones, extrapolated to no smearing, with no zero-point, thermal or entropy terms and no spin–orbit coupling. They hold for this slab and coverage, and the slab's size wasn't varied for this case.", "A surface that earlier steps prepared may not be in its lowest form. "], "doubts": ["This is one patch of 1.2 nm² of one glass, whose sites differ from each other and from other patches'. Its top has tetrahedra that share an edge, which may be unusually reactive."], "reacting_bonds": {"mechanism_searched": "The reacting Si atom gains OH, and the O atom from which it parts gains H. The proton goes by way of a neighbouring group of the surface, which takes it and gives up one of its own.", "site_and_mechanism": "by a relay", "bonds_to_form": ["Si84–O118", "N106–H119", "O78–H108"], "bonds_to_break": ["O118–H119", "N106–H108", "Si84–O78"]}, "outcome": "Three saddles were found on the path.", "values": [{"quantity": "barrier", "definition": "The energy of saddle 3 less that of the adsorbed complex. It's the path's largest rise from a minimum to a later saddle. The path itself starts 0.16 eV above the latter, and no barrier between those two was calculated. Each method takes its own largest such value, among the sound states that it calculated, so in RPBE it's from the adsorbed complex to saddle 2.", "eV": {"r²SCAN+rVV10": 1.16, "HSE06-D3(BJ)": 1.18, "rev-vdW-DF2": 1.06, "RPBE": 1.24, "r²SCAN+rVV10 on a finer k-mesh": 1.17}, "agreement": "The slab's 3 methods with dispersion span 0.12 eV, or 10% of r²SCAN+rVV10's value.", "zero_point_term_to_add_eV": {"r²SCAN+rVV10": -0.12}}, {"quantity": "saddle's energy from the gas", "definition": "The energy of saddle 3 less that of the reactants apart. It's negative where the saddle lies below the gas's level. Each method takes its own largest such value, among the sound states that it calculated, so in RPBE it's from the reactants apart to saddle 2.", "eV": {"r²SCAN+rVV10": 0.37, "HSE06-D3(BJ)": 0.43, "rev-vdW-DF2": 0.3, "RPBE": 0.81, "r²SCAN+rVV10 on a finer k-mesh": 0.37}, "agreement": "The slab's 3 methods with dispersion agree on the sign, and span 0.13 eV, or 35% of r²SCAN+rVV10's value. RPBE, without dispersion, has the same sign as r²SCAN+rVV10.", "zero_point_term_to_add_eV": {"r²SCAN+rVV10": 0.0}}, {"quantity": "reverse barrier", "definition": "The energy of saddle 2 less that of intermediate 4. It's the largest such rise on the way back from the path's end.", "eV": {"r²SCAN+rVV10": 0.88, "HSE06-D3(BJ)": 0.96, "rev-vdW-DF2": 0.93, "RPBE": 1.21, "r²SCAN+rVV10 on a finer k-mesh": 0.88}, "agreement": "The slab's 3 methods with dispersion span 0.08 eV, or 9% of r²SCAN+rVV10's value.", "zero_point_term_to_add_eV": {"r²SCAN+rVV10": 0.04}}, {"quantity": "largest rise", "definition": "Each method's own largest rise from one state to a later one, between the reactants and the products, among the states that it calculated. In r²SCAN+rVV10 it's from the adsorbed complex to saddle 3.", "eV": {"r²SCAN+rVV10": 1.16, "HSE06-D3(BJ)": 1.18, "rev-vdW-DF2": 1.06, "RPBE": 1.24, "r²SCAN+rVV10 on a finer k-mesh": 1.17}, "agreement": "The slab's 3 methods with dispersion span 0.12 eV, or 10% of r²SCAN+rVV10's value.", "zero_point_term_to_add_eV": {"r²SCAN+rVV10": -0.12}}, {"quantity": "adsorption energy", "definition": "The energy of the adsorbed complex less that of the reactants apart. It's negative where the gas binds, before it reacts. Only places near the reacting sites were searched.", "eV": {"r²SCAN+rVV10": -0.8, "HSE06-D3(BJ)": -0.75, "rev-vdW-DF2": -0.77, "RPBE": -0.43, "r²SCAN+rVV10 on a finer k-mesh": -0.8}, "agreement": "The slab's 3 methods with dispersion agree on the sign, and span 0.05 eV, or 6% of r²SCAN+rVV10's value. RPBE, without dispersion, has the same sign as r²SCAN+rVV10.", "zero_point_term_to_add_eV": {"r²SCAN+rVV10": 0.12}}, {"quantity": "reaction energy", "definition": "The energy of the path's end less that of the reactants apart. It's negative where the step releases energy. The product is the minimum in which this path ends, and may not be the lowest.", "eV": {"r²SCAN+rVV10": -0.49, "HSE06-D3(BJ)": -0.46, "rev-vdW-DF2": -0.44, "RPBE": -0.18, "r²SCAN+rVV10 on a finer k-mesh": -0.49}, "agreement": "The slab's 3 methods with dispersion agree on the sign, and span 0.05 eV, or 10% of r²SCAN+rVV10's value. RPBE, without dispersion, has the same sign as r²SCAN+rVV10.", "zero_point_term_to_add_eV": {"r²SCAN+rVV10": 0.09}}, {"quantity": "reaction energy to the lowest product found", "definition": "The same equation's energy, to the lowest product of a separate search over sites and conformers, which a learned potential proposed and DFT relaxed. No path to that product was calculated. This case's series take this value. Its route or site: by a relay. In it O74 is bonded to H116 and Si60; N77 is bonded to H119, Si64 and Si72; Si84 is bonded to O118, O78, O115 and O113; H116 is bonded to O74; O118 is bonded to H120 and Si84; H119 is bonded to N77.", "eV": {"r²SCAN+rVV10": -1.04, "HSE06-D3(BJ)": -0.96, "rev-vdW-DF2": -1.06, "RPBE": -1.12, "r²SCAN+rVV10 on a finer k-mesh": -1.03}, "agreement": "The slab's 3 methods with dispersion agree on the sign, and span 0.10 eV, or 10% of r²SCAN+rVV10's value. RPBE, without dispersion, has the same sign as r²SCAN+rVV10."}], "rate_constants": {"about": "log₁₀ of rates in s⁻¹ over one saddle at one site, by harmonic transition-state theory. Each takes its method's energies, and r²SCAN+rVV10's quantum vibrations of the atoms that the zero-point terms cover, with those under 50 cm⁻¹ raised to that. The spread is that of the methods with dispersion. It isn't the whole error, since tunnelling, other paths, anharmonic motion and the other atoms' entropy are left out. None is given where a barrier is too low for the theory, or from a molecule that the method binds by under 3kT. They haven't been checked against measurements, and aren't rates of growth or etching.", "tables": [{"of": "From the gas over saddle 3. It's for a free site and an ideal gas at 1 Torr, and holds while adsorbed molecules mostly desorb again. None is given where they would mostly fill the site. In RPBE another of the path's rises is larger, so there the step can be slower than this.", "rates": [{"celsius": 250, "log10_per_second": {"r²SCAN+rVV10": -1.4, "HSE06-D3(BJ)": -1.9, "rev-vdW-DF2": -0.7, "RPBE": -2.8}, "spread_in_decades": 1.2}, {"celsius": 600, "log10_per_second": {"r²SCAN+rVV10": 0.0, "HSE06-D3(BJ)": -0.3, "rev-vdW-DF2": 0.4, "RPBE": -0.8}, "spread_in_decades": 0.7}]}, {"of": "From the adsorbed complex over saddle 3. The molecule can desorb instead, so this doesn't rank gases by how readily they react. In RPBE another of the path's rises is larger, so there the step can be slower than this.", "rates": [{"celsius": 25, "log10_per_second": {"r²SCAN+rVV10": -5.0, "HSE06-D3(BJ)": -5.2, "rev-vdW-DF2": -3.3, "RPBE": -1.3}, "spread_in_decades": 1.9}, {"celsius": 250, "log10_per_second": {"r²SCAN+rVV10": 2.7, "HSE06-D3(BJ)": 2.5, "rev-vdW-DF2": 3.6, "RPBE": 4.7}, "spread_in_decades": 1.1}, {"celsius": 600, "log10_per_second": {"r²SCAN+rVV10": 6.8, "HSE06-D3(BJ)": 6.7, "rev-vdW-DF2": 7.3, "RPBE": 8.0}, "spread_in_decades": 0.6}]}, {"of": "Backwards from intermediate 4 over saddle 2.", "rates": [{"celsius": 25, "log10_per_second": {"r²SCAN+rVV10": -3.1, "HSE06-D3(BJ)": -4.6, "rev-vdW-DF2": -4.0, "RPBE": -8.8}, "spread_in_decades": 1.5}, {"celsius": 250, "log10_per_second": {"r²SCAN+rVV10": 3.6, "HSE06-D3(BJ)": 2.7, "rev-vdW-DF2": 3.1, "RPBE": 0.4}, "spread_in_decades": 0.9}, {"celsius": 600, "log10_per_second": {"r²SCAN+rVV10": 7.2, "HSE06-D3(BJ)": 6.7, "rev-vdW-DF2": 6.9, "RPBE": 5.2}, "spread_in_decades": 0.5}]}]}, "notes": ["Where two minima follow each other on the path, the saddle between them wasn't located. They can differ in conformation or in bonding."], "states": {"about": "All of these are r²SCAN+rVV10's, unless a key names another method. An atom's number is its place in the cell, and a bonded neighbour is any atom within about 1.3 times the sum of the covalent radii, which at a saddle can be a mere contact. Energies count from the surface before the step, with any arriving gas far away. An imaginary wavenumber is from DFT's curvature along a direction that the optimiser's model gave, so its size is roughly a lower limit. Stiff vibrations are the harmonic ones above 1300 cm⁻¹, of the atoms around the reacting bonds alone. A slab's gap and edges are those of the whole thin slab at its k-points, surface states and underside included, so they aren't the material's own. Where a molecule has no bound empty level, its LUMO is a state of its box. The dipole is the whole cell's, and is positive where its positive end is on top. Bader's charges are from VASP's smooth valence density, in basins that critic2 found, and in tests lay up to 0.23 e from those of our DFT code (about 6% of Si's, and 10% of H's). ", "in_order": [{"state": "the surface before the step", "is": "a minimum", "lengths_Å": {"O78–H108": 3.15, "N106–H108": 1.01, "Si84–O78": 1.63}, "stiff_vibrations_per_cm": [1561, 3445, 3497, 3587, 3785], "bonded_neighbours_Å": {"O78": "Si84 1.63, Si76 1.65", "Si84": "O74 1.60, O78 1.63, O113 1.63, O115 1.63", "N106": "H108 1.01, H107 1.01, Si76 1.70", "H108": "N106 1.01"}, "bader_charges_e": {"O78": -1.64, "Si84": 3.24, "N106": -1.68, "H108": 0.45}, "gap_eV": {"r²SCAN+rVV10": 4.48, "HSE06-D3(BJ)": 5.28}, "band_edges_from_the_vacuum_eV": {"r²SCAN+rVV10": {"highest_filled": -5.88, "lowest_empty": -1.4}, "HSE06-D3(BJ)": {"highest_filled": -6.56, "lowest_empty": -1.28}}, "dipole_e_Å": -0.29, "angles_deg": {"Si84–O78–Si76": 126}}, {"state": "the arriving gas", "is": "a molecule of H₂O", "lengths_Å": {"O118–H119": 0.96}, "stiff_vibrations_per_cm": [1629, 3778, 3882], "bonded_neighbours_Å": {"O118": "H119 0.96, H120 0.96", "H119": "O118 0.96"}, "bader_charges_e": {"O118": -1.25, "H119": 0.62}, "homo_lumo_gap_eV": {"r²SCAN+rVV10": 7.19, "HSE06-D3(BJ)": 7.95}}, {"state": "the adsorbed complex", "is": "a minimum off the path, the lowest that was found with the gas whole, which may lie at another site", "energy_eV": -0.8, "lengths_Å": {"O118–H119": 0.98, "O118–H117": 1.64, "H119–N106": 2.07}, "stiff_vibrations_per_cm": [1559, 1616, 3062, 3482, 3498, 3524, 3575, 3660], "bonded_neighbours_Å": {"N106": "H107 1.01, H108 1.02, Si76 1.70", "H117": "O115 1.00", "O118": "H120 0.97, H119 0.98", "H119": "O118 0.98"}, "bader_charges_e": {"N106": -1.7, "H117": 0.69, "O118": -1.3, "H119": 0.65, "sum over the atoms from the gas": 0.0}, "gap_eV": {"r²SCAN+rVV10": 4.48, "HSE06-D3(BJ)": 5.27}, "dipole_e_Å": -0.51}, {"state": "the path's start", "is": "a minimum", "energy_eV": -0.63, "lengths_Å": {"Si84–O118": 3.54, "N106–H119": 1.83, "O78–H108": 3.31, "O118–H119": 0.99, "N106–H108": 1.02, "Si84–O78": 1.64}}, {"state": "saddle 1", "is": "a saddle", "energy_eV": 0.09, "lengths_Å": {"Si84–O118": 1.87, "N106–H119": 1.26, "O78–H108": 3.41, "O118–H119": 1.25, "N106–H108": 1.02, "Si84–O78": 1.71}, "angles_deg": {"H119–O118–Si84": 116, "O78–Si84–O118": 87, "O118–H119–N106": 166, "H108–N106–H119": 110, "N106–H108–O78": 38, "Si84–O78–H108": 108}, "imaginary_wavenumber_per_cm": 578, "stiff_vibrations_per_cm": [1513, 1578, 1709, 3388, 3496, 3692, 3706, 3849], "bonded_neighbours_Å": {"O78": "Si76 1.61, Si84 1.71", "Si84": "O115 1.66, O74 1.69, O113 1.69, O78 1.71, O118 1.87", "N106": "H107 1.02, H108 1.02, H119 1.26, Si76 1.79", "H108": "N106 1.02", "O118": "H120 0.97, H119 1.25, Si84 1.87", "H119": "O118 1.25, N106 1.26"}, "bader_charges_e": {"O78": -1.62, "Si84": 3.25, "N106": -1.6, "H108": 0.51, "O118": -1.4, "H119": 0.6, "sum over the atoms from the gas": -0.14}, "gap_eV": {"r²SCAN+rVV10": 4.4, "HSE06-D3(BJ)": 5.2}, "dipole_e_Å": -0.14}, {"state": "intermediate 1", "is": "a minimum", "energy_eV": 0.01, "lengths_Å": {"Si84–O118": 1.75, "N106–H119": 1.05, "O78–H108": 3.44, "O118–H119": 1.72, "N106–H108": 1.03, "Si84–O78": 1.77}}, {"state": "intermediate 2", "is": "a minimum", "energy_eV": -0.06, "lengths_Å": {"Si84–O118": 1.69, "N106–H119": 1.02, "O78–H108": 3.45, "O118–H119": 2.62, "N106–H108": 1.03, "Si84–O78": 1.86}}, {"state": "saddle 2", "is": "a saddle", "energy_eV": 0.21, "lengths_Å": {"Si84–O118": 1.63, "N106–H119": 1.02, "O78–H108": 3.46, "O118–H119": 3.6, "N106–H108": 1.03, "Si84–O78": 2.81}, "angles_deg": {"H119–O118–Si84": 110, "O78–Si84–O118": 67, "O118–H119–N106": 82, "H108–N106–H119": 109, "N106–H108–O78": 42, "Si84–O78–H108": 101}, "bonded_neighbours_Å": {"O78": "Si76 1.55", "Si84": "O74 1.61, O115 1.61, O118 1.63, O113 1.68", "N106": "H119 1.02, H108 1.03, H107 1.04, Si76 1.88", "H108": "N106 1.03", "O118": "H120 0.97, Si84 1.63", "H119": "N106 1.02"}, "bader_charges_e": {"O78": -1.54, "Si84": 3.23, "N106": -1.53, "H108": 0.52, "O118": -1.47, "H119": 0.49, "sum over the atoms from the gas": -0.33}, "gap_eV": {"r²SCAN+rVV10": 4.51, "HSE06-D3(BJ)": 5.3}, "dipole_e_Å": -0.32}, {"state": "intermediate 3", "is": "a minimum", "energy_eV": -0.31, "lengths_Å": {"Si84–O118": 1.62, "N106–H119": 1.02, "O78–H108": 3.5, "O118–H119": 5.18, "N106–H108": 1.04, "Si84–O78": 3.2}}, {"state": "intermediate 4", "is": "a minimum", "energy_eV": -0.67, "lengths_Å": {"Si84–O118": 1.58, "N106–H119": 1.03, "O78–H108": 2.62, "O118–H119": 5.27, "N106–H108": 1.02, "Si84–O78": 3.55}, "bonded_neighbours_Å": {"O78": "Si76 1.54", "Si84": "O118 1.58, O74 1.62, O113 1.65, O115 1.66", "N106": "H108 1.02, H119 1.03, H107 1.03, Si76 1.87", "H108": "N106 1.02", "O118": "H120 1.05, Si84 1.58", "H119": "N106 1.03"}, "bader_charges_e": {"O78": -1.54, "Si84": 3.23, "N106": -1.49, "H108": 0.49, "O118": -1.54, "H119": 0.52, "sum over the atoms from the gas": -0.31}, "gap_eV": {"r²SCAN+rVV10": 4.43, "HSE06-D3(BJ)": 5.24}, "dipole_e_Å": -0.26}, {"state": "saddle 3", "is": "a saddle", "energy_eV": 0.37, "lengths_Å": {"Si84–O118": 1.59, "N106–H119": 1.02, "O78–H108": 1.28, "O118–H119": 5.35, "N106–H108": 1.32, "Si84–O78": 3.68}, "angles_deg": {"H119–O118–Si84": 141, "O78–Si84–O118": 34, "O118–H119–N106": 52, "H108–N106–H119": 118, "N106–H108–O78": 128, "Si84–O78–H108": 143}, "imaginary_wavenumber_per_cm": 1487, "stiff_vibrations_per_cm": [1347, 1530, 1941, 2836, 3453, 3540, 3619, 3822], "bonded_neighbours_Å": {"O78": "Si76 1.60", "Si84": "O118 1.59, O74 1.62, O113 1.64, O115 1.66", "N106": "H107 1.02, H119 1.02, H108 1.32, Si76 1.80", "H108": "N106 1.32, Si76 1.81", "O118": "H120 1.01, Si84 1.59", "H119": "N106 1.02"}, "bader_charges_e": {"O78": -1.46, "Si84": 3.23, "N106": -1.62, "H108": 0.56, "O118": -1.52, "H119": 0.51, "sum over the atoms from the gas": -0.31}, "gap_eV": {"r²SCAN+rVV10": 4.42, "HSE06-D3(BJ)": 5.24}, "dipole_e_Å": -0.35, "other_bonds_since_the_reactants": "Si76–H108 formed"}, {"state": "the path's end", "is": "a minimum", "energy_eV": -0.49, "lengths_Å": {"Si84–O118": 1.6, "N106–H119": 1.01, "O78–H108": 0.97, "O118–H119": 5.68, "N106–H108": 2.42, "Si84–O78": 3.7}, "stiff_vibrations_per_cm": [1540, 3297, 3524, 3586, 3606, 3745, 3824], "bonded_neighbours_Å": {"O78": "H108 0.97, Si76 1.65", "Si84": "O118 1.60, O74 1.61, O113 1.64, O115 1.65", "N106": "H107 1.01, H119 1.01, Si76 1.70", "H108": "O78 0.97", "O118": "H120 0.99, Si84 1.60", "H119": "N106 1.01"}, "bader_charges_e": {"O78": -1.47, "Si84": 3.23, "N106": -1.72, "H108": 0.68, "O118": -1.54, "H119": 0.48, "sum over the atoms from the gas": -0.34}, "gap_eV": {"r²SCAN+rVV10": 4.41, "HSE06-D3(BJ)": 5.23}, "dipole_e_Å": -0.28}]}, "structures": {"about": "Positions in Å of the reacting groups and the atoms that hold them, with the vacuum along +z. The minima and saddles are r²SCAN+rVV10's. The slab is periodic in its plane, so two bonded atoms may be printed a cell apart.", "the path's start": "O74 6.67 1.08 14.61; Si76 7.77 5.17 15.01; O78 6.86 3.81 14.94; Si84 7.13 2.31 15.54; N106 8.33 5.49 16.61; H107 8.34 6.50 16.78; H108 9.27 5.14 16.77; O113 8.74 2.29 15.80; O115 6.36 2.11 16.95; O118 6.93 4.08 18.60; H119 7.42 4.66 17.96; H120 7.57 3.85 19.29", "saddle 1": "O74 6.51 1.22 14.59; Si76 7.87 5.03 14.94; O78 7.21 3.56 15.06; Si84 7.29 2.05 15.85; N106 8.61 5.29 16.54; H107 8.14 5.99 17.12; H108 9.59 5.58 16.44; O113 8.36 0.74 15.97; O115 6.05 1.93 16.94; O118 8.40 2.88 17.10; H119 8.56 4.11 16.97; H120 9.25 2.44 17.27", "saddle 2": "O74 6.64 1.08 14.60; Si76 7.67 5.19 15.08; O78 6.71 4.14 15.69; Si84 7.52 1.45 15.89; N106 8.69 5.93 16.47; H107 8.50 6.95 16.50; H108 9.70 5.76 16.32; O113 8.22 0.01 16.38; O115 6.63 1.96 17.14; O118 8.74 2.45 15.52; H119 8.42 5.53 17.37; H120 9.51 2.30 16.08", "saddle 3": "O74 6.65 0.91 14.73; Si76 8.22 5.57 15.27; O78 7.86 4.45 16.37; Si84 6.72 0.94 16.35; N106 9.10 6.42 16.59; H107 10.11 6.52 16.53; H108 8.56 5.29 17.03; O113 8.14 0.28 16.83; O115 5.49 -0.01 16.91; O118 6.51 2.40 16.95; H119 8.68 7.29 16.89; H120 7.08 3.20 16.72", "the path's end": "O74 6.63 0.89 14.75; Si76 8.33 5.71 15.33; O78 7.82 4.40 16.21; Si84 6.68 0.88 16.36; N106 9.18 6.63 16.47; H107 10.19 6.73 16.39; H108 8.16 4.54 17.11; O113 8.10 0.24 16.87; O115 5.44 -0.04 16.93; O118 6.46 2.35 16.98; H119 8.77 7.53 16.70; H120 6.94 3.11 16.58"}, "run_times": ["relaxations with the learned potential PET-MAD and D3(BJ), 2 runs (114 to 117 atoms): 132 to 534 s each on 8 vCPUs (AMD EPYC).", "r²SCAN+rVV10 relaxation in VASP, with the learned potential PET-MAD choosing the steps, 18 runs (114 to 120 atoms): 189 to 555 s each on 32 vCPUs (AMD EPYC, Intel Xeon).", "r²SCAN+rVV10 single point in VASP, after a rough start in RPBE, 35 runs (114 to 120 atoms): 152 to 562 s each on 32 vCPUs (AMD EPYC, Intel Xeon).", "search for the lowest product with the learned potential PET-MAD and D3(BJ), 3 runs (117 to 120 atoms): 804 to 1,174 s each on 16 vCPUs (AMD EPYC).", "r²SCAN+rVV10 relaxation of a molecule in VASP, with the learned potential PET-MAD choosing the steps (3 atoms): 79 s on 8 vCPUs (AMD EPYC).", "r²SCAN+rVV10 single point of a molecule in VASP, after a rough start in RPBE, 2 runs (3 atoms): 53 to 91 s each on 8 vCPUs (AMD EPYC, Intel Xeon).", "search for the step's paths with the learned potential PET-MAD and D3(BJ) (120 atoms): 6,818 s on 16 vCPUs (Intel Xeon).", "starts for a second search with the learned potential PET-MAD and D3(BJ) (120 atoms): 522 s on 8 vCPUs (AMD EPYC).", "searches for saddles and their ends with a learned potential, and not DFT (120 atoms): 90 s on one shared H100.", "single points on a second search's paths with the learned potential PET-MAD and D3(BJ) (120 atoms): 151 s on 4 vCPUs (AMD EPYC).", "r²SCAN+rVV10 search for saddles and their ends in VASP, with the learned potential PET-MAD choosing the steps (120 atoms): 8,875 s on 32 vCPUs (AMD EPYC).", "first guesses at the step's saddles with the learned potential PET-MAD and D3(BJ) (120 atoms): 437 s on 16 vCPUs (AMD EPYC).", "relaxations with a learned potential, and not DFT (120 atoms): 69 s on one shared H100.", "checks of the proposed structures with the learned potential PET-MAD and D3(BJ) (120 atoms): 43 s on 8 vCPUs (Intel Xeon).", "rev-vdW-DF2 single point in VASP, after a rough start in RPBE, 8 runs (117 to 120 atoms): 135 to 624 s each on 16 vCPUs (AMD EPYC, Intel Xeon).", "RPBE single point in VASP, after a rough start in RPBE, 8 runs (117 to 120 atoms): 116 to 250 s each on 16 vCPUs (AMD EPYC, Intel Xeon).", "HSE06-D3(BJ) single point in VASP, after a rough start in RPBE, 8 runs (117 to 120 atoms): 284 to 434 s each on 32 vCPUs (AMD EPYC, Intel Xeon).", "rev-vdW-DF2 single point of a molecule in VASP, after a rough start in RPBE (3 atoms): 38 s on 8 vCPUs (Intel Xeon).", "RPBE single point of a molecule in VASP, after a rough start in RPBE (3 atoms): 19 s on 8 vCPUs (Intel Xeon).", "HSE06-D3(BJ) single point of a molecule in VASP, after a rough start in RPBE (3 atoms): 25 s on 8 vCPUs (Intel Xeon).", "r²SCAN+rVV10 force constants by finite differences in VASP, 7 runs (117 to 120 atoms): 3,714 to 6,591 s each on 32 vCPUs (AMD EPYC, Intel Xeon).", "r²SCAN+rVV10 force constants by finite differences in VASP (3 atoms): 425 s on 8 vCPUs (Intel Xeon)."]}